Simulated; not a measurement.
{"formula": "Tl3GdI6", "space_group": "C2", "property": "electric field gradients and quadrupole couplings", "method": {"name": "r²SCAN+rVV10", "program": "dft", "known_error": "In our tests on 74 crystals, none a known magnet or with a U, 83 quadrupole couplings lay typically 10% from the measured ones, but small ones can be far off, and in four salts with nearly degenerate d orbitals Fe's Mössbauer splittings were mostly 1.6 to 3 times too large."}, "notes": ["The gradients are for atoms at rest. Vzz is the tensor's principal value of largest size. A coupling is the size of eQVzz/h, for the isotope's tabulated quadrupole moment Q (Stone, IAEA, INDC(NDS)-0833, 2021). A site's number counts its element's sites in the structure's order.", "Spin–orbit coupling is left out, which can move the gradients at and beside Tl, Gd and I. In our tests it moved some heavy elements' by next to nothing, and Bi's in Bi₂Se₃ by over half.", "The gradient at Gd is less sure than the known error says: in our tests on three metals, Gd's was 0.4 to 1.6 times the measured one.", "We haven't compared a gradient at Tl1, Tl2 and Tl3 with measurement, so the known error doesn't cover it.", "The gradients are those of the magnetic state, whose order, uneven filling of the orbitals or slight distortion can give a site a gradient or an asymmetry that the structure's symmetry forbids. Where it makes a site's atoms differ, the largest is given. An NQR line leaves out the hyperfine field of that order, which would split it.", "The remaining notes are on the crystal's structure and ground state.", "Without spin–orbit coupling, the gap in r²SCAN+rVV10 of a halide of Tl or Pb is typically about 10% too narrow.", "With spin–orbit coupling a gap in r²SCAN+rVV10 is usually too narrow, so it needn't be nearer the real one than the gap without.", "r²SCAN+rVV10 can choose the wrong magnetic order, or give one to a crystal that really has none."], "caution": "The crystal's structure or ground state is in some doubt; see the notes after the results.", "structure": {"cell": {"a": 8.316, "b": 14.651, "c": 7.92, "beta": 112.74}, "sites": [["Tl", "2a", 0, 0, 0], ["Tl", "2a", 0, 0.341, 0], ["Tl", "2b", 0, 0.8455, 0.5], ["Gd", "2a", 0, 0.669, 0], ["I", "4c", 0.2166, 0.6677, 0.7619], ["I", "4c", 0.2446, 0.8148, 0.2469], ["I", "4c", 0.2369, 0.5244, 0.2523]], "relaxed_in": "r²SCAN+rVV10", "starting_structure": "a calculated one, made by putting other elements into a structure from the Materials Project or the Crystallography Open Database and relaxing it with the learned potential PET-OMat"}, "values": {"sites": {"Tl1": {"Vzz_1e21_V_per_m2": 3.45, "asymmetry": 0.48}, "Tl2": {"Vzz_1e21_V_per_m2": 3.37, "asymmetry": 0.32}, "Tl3": {"Vzz_1e21_V_per_m2": 4.66, "asymmetry": 0.48}, "Gd": {"Vzz_1e21_V_per_m2": 0.87, "asymmetry": 0.43, "isotope": "155Gd", "quadrupole_coupling_size_MHz": 26.8, "highest_NQR_line_MHz": 13.8}, "I1": {"Vzz_1e21_V_per_m2": -10.0, "asymmetry": 0.49, "Vzz_axis": "at 82° to its shortest bond (to Gd)", "isotope": "127I", "quadrupole_coupling_size_MHz": 166, "highest_NQR_line_MHz": 47.9}, "I2": {"Vzz_1e21_V_per_m2": -7.96, "asymmetry": 0.31, "Vzz_axis": "at 85° to its shortest bond (to Gd)", "isotope": "127I", "quadrupole_coupling_size_MHz": 132, "highest_NQR_line_MHz": 39.0}, "I3": {"Vzz_1e21_V_per_m2": 12.2, "asymmetry": 0.12, "Vzz_axis": "towards a neighbouring Gd", "isotope": "127I", "quadrupole_coupling_size_MHz": 203, "highest_NQR_line_MHz": 60.7}}}, "ground_state": {"method": "r²SCAN+rVV10", "program": "dft", "energy_above_hull_meV_per_atom": 27, "magnetic_order": "ferromagnetic", "kind_of_order_is_decided_in_this_method": false}, "notes_on_the_results": {"notes": ["By Löwdin's projections, I1's p orbital along the axis of Vzz holds 1.80 electrons, and the two across it 1.73 each on average; I2's p orbital along the axis of Vzz holds 1.80 electrons, and the two across it 1.73 each on average; I3's p orbital along the axis of Vzz holds 1.69 electrons, and the two across it 1.80 each on average. These counts move charge from anions to cations, so they compare only between sites with like neighbours, and to about 0.03 electron. In our tests an imbalance of under 0.2 electron followed the gradient poorly.", "The remaining notes are on the crystal's structure and ground state.", "The magnetic order is undecided, since the lowest states are too close to rank with confidence. The spins lie 7.9 Å or more apart and hardly couple, so they would be paramagnetic at all but the lowest temperatures."]}, "run_times": {"this_property": ["r²SCAN+rVV10 single point with electric field gradients (10 atoms, 96 k-points, spin-polarised): 2.2 min on 16 vCPUs (Intel Xeon).", "r²SCAN+rVV10 single point (10 atoms, 96 k-points, spin-polarised): 2.5 min on 16 vCPUs (Intel Xeon).", "Together these used 77 vCPU-minutes."]}}